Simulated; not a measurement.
{"material": "amorphous Si₆₆Ba₁₈Al₁₆ oxynitride with 59% N", "nominal_atomic_percent": {"Al": 6.83, "Ba": 7.68, "N": 33.83, "O": 23.51, "Si": 28.16}, "how_its_cells_were_made": "The learned potential PET-MAD-S 1.6 cooled 6 melts of about 102 atoms (starting temperature 3900 to 4300 K) at 85 to 95 K/ps, with its pressure corrected to DFT's, to 45% of their starting temperature, and then to 300 K in a few ps. VASP, in r²SCAN+rVV10 without spin, then relaxed each glass's atoms and volume at 0 K. Springs kept the hot anions from pairing. So fast a quench leaves more disorder than a real glass has, and the composition may really crystallise or unmix.", "cell": "Number 4 of 6. One cell's values scatter about the glass's.", "atoms_in_the_cell": {"Al": 7, "Ba": 8, "N": 35, "O": 24, "Si": 29}, "structure": {"method": "A learned potential's quench, last relaxed in r²SCAN+rVV10 by our DFT code.", "cubic_cell_side_angstrom": 11.195, "positions_angstrom": {"Al": [[5.78, 8.53, 0.02], [7.74, 8.65, 7.05], [6.26, 0.13, 6.94], [5.94, 6.13, 7.34], [1.65, 0.28, 9.95], [0.49, 11.03, 1.3], [9.72, 3.18, 1.52]], "Ba": [[4.55, 3.48, 5.16], [2.49, 7.97, 9.34], [0.45, 2.43, 4.82], [8.21, 4.99, 10.28], [4.22, 3.05, 0.58], [7.84, 8.4, 3.74], [1.68, 5.38, 2.74], [5.66, 0.05, 3.72]], "N": [[4.75, 10.33, 6.22], [3.53, 0.92, 9.8], [5.96, 7.83, 1.73], [0.26, 1.17, 11.1], [7.92, 0.37, 2.41], [4.51, 5.58, 6.5], [1.78, 5.43, 5.42], [6.45, 0.6, 11.07], [6.01, 5.01, 3.17], [3.14, 7.93, 6.3], [8.57, 4.53, 2.05], [3.35, 5.37, 10.28], [9.04, 8.29, 8.4], [4.55, 9.93, 11.06], [1.16, 3.58, 9.67], [1.11, 0.14, 3.0], [9.05, 1.24, 5.14], [5.16, 8.47, 4.28], [1.39, 1.28, 8.34], [8.79, 2.09, 0.24], [0.29, 3.56, 7.05], [0.4, 8.6, 7.04], [5.81, 5.36, 0.39], [6.47, 1.82, 6.24], [10.34, 6.01, 6.82], [0.01, 4.02, 0.97], [10.87, 9.47, 2.05], [3.3, 0.92, 4.54], [9.06, 10.82, 10.0], [9.75, 7.95, 11.07], [6.12, 10.95, 8.77], [6.44, 2.62, 1.69], [7.74, 10.31, 6.28], [1.92, 10.45, 6.41], [1.9, 5.75, 7.93]], "O": [[4.97, 7.51, 10.06], [10.39, 11.07, 7.07], [7.35, 9.15, 10.42], [2.43, 2.63, 2.65], [10.09, 2.16, 9.06], [3.4, 3.38, 8.43], [7.68, 2.8, 3.94], [7.64, 5.95, 6.99], [10.04, 2.02, 2.78], [6.01, 8.0, 6.91], [10.74, 4.63, 3.76], [0.86, 10.1, 9.14], [9.99, 6.9, 2.48], [10.16, 10.2, 4.58], [4.0, 6.54, 2.47], [5.97, 5.45, 8.98], [1.91, 10.38, 0.34], [1.21, 8.79, 4.33], [3.42, 9.07, 2.17], [9.03, 8.06, 5.94], [3.74, 1.34, 7.03], [8.68, 3.76, 6.16], [8.62, 5.86, 4.52], [3.61, 0.46, 1.85]], "Si": [[0.6, 10.35, 7.53], [3.41, 10.23, 1.04], [7.87, 2.43, 5.65], [9.28, 10.91, 5.86], [8.86, 5.39, 6.12], [0.29, 9.95, 3.63], [4.97, 5.87, 10.22], [4.74, 8.64, 5.91], [2.48, 4.61, 9.08], [0.6, 2.98, 11.1], [9.77, 1.19, 10.36], [7.39, 1.39, 1.08], [5.57, 6.03, 1.9], [0.7, 5.15, 6.75], [7.07, 3.85, 2.63], [4.59, 8.06, 2.79], [8.73, 1.38, 3.45], [3.37, 0.11, 6.01], [5.01, 0.09, 10.09], [2.97, 6.13, 6.44], [9.04, 8.97, 9.94], [2.58, 1.07, 3.07], [9.48, 5.4, 3.2], [10.13, 7.71, 7.11], [3.04, 1.8, 8.39], [7.33, 10.84, 9.96], [10.22, 8.1, 1.41], [1.7, 8.79, 5.92], [0.35, 2.64, 8.38]]}}, "density": {"method": "The volume that VASP's r²SCAN+rVV10 gave after the learned potential's quench.", "known_error": "It was 4% from the measured density (root mean square) in 45 oxide glasses and dense films.", "g_per_cm3": 3.52}, "thermal_conductivity": {"method": "Calculated by the harmonic theory of Allen and Feldman, in r²SCAN+rVV10 without spin, by our plane-wave PAW DFT code. That relaxed the cell's atoms again at its volume, to 0.003 eV/Å, and found its force constants by perturbation theory, at 500 eV and Γ. They were interpolated to 4×4×4 wavevectors, with the long-ranged forces of the Born charges. A mode's diffusivity sums its couplings to the others by the heat flux, and we gave that sum's delta function a Gaussian's standard deviation of 1.5 meV, which is four spacings of the lower half of the modes. The modes have Bose–Einstein statistics, and the structure is frozen at every temperature. Anharmonicity, the long free paths of sound waves, any electrons' heat and a film's interfaces are left out.", "known_error": "It usually reads low, and it failed its check on films. For about 55 bulk oxide glasses at room temperature, it gave a median 0.8 of the measured value, and 0.65 to 1.1 for eight in ten. About a quarter of those were measured as diffusivities, which we multiplied by our own heat capacities. For 19 oxide and nitride films the median was 0.8 too, but that range was 0.5 to 1.6, and it predicted the changes between one laboratory's films no better than assuming none. In–Zn and In–Ga–Zn oxides read 0.45 to 0.75, and no oxide of Hf or Zr could be checked. Other temperatures are nearly unchecked, and the cold values can be much lower still, as Si₃N₄'s was at 100 K.", "at_300_k_w_per_m_k": 0.867, "along_x_y_and_z_at_300_k_w_per_m_k": [0.908, 0.826, 0.866], "by_temperature_w_per_m_k": {"100 K": 0.36, "150 K": 0.549, "200 K": 0.689, "250 K": 0.791, "300 K": 0.867, "400 K": 0.967, "500 K": 1.03, "600 K": 1.07}}, "dielectric_response": {"method": "Perturbation theory in r²SCAN+rVV10 by our DFT code, on a shifted 2×2×2 mesh, with the ions' part from the harmonic modes at Γ. One soft mode can dominate that part in a cell.", "known_error": "These weren't themselves checked against measurements. In 356 oxide cells both constants were a median 2% above those of a method in VASP, whose static constant erred by about 25% against measured oxides. That one was 1.6 to 1.8 times too high for five of nine films with much La or Zr, and only 0.4 to 0.6 of the four highest measured constants, those of Nb₂O₅, SrTa₂O₆, LaLuO₃ and a bismuth borate.", "electronic_dielectric_constant": 3.51, "static_dielectric_constant": 10.4, "mean_born_charges_e": {"Al": 2.7, "Ba": 2.68, "N": -2.32, "O": -2.02, "Si": 3.08}}, "run_times": ["r²SCAN+rVV10 relaxation, perturbation theory with a field and Allen–Feldman sums in our DFT code (103 atoms): 484 s on 16 vCPUs (AMD EPYC)."]}